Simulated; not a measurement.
{"series": "Permittivity and gap: anatase TiO₂ with 4 Al for Ti and 4 M for Ti in 8 formula units, in the lowest arrangement found, stress-free", "what_changes": "M", "about": "These values are gathered from the members' own records, and the series may have further members that aren't given here. A pair of members is compared in the methods that have both. The methods disagree on it if two put it in opposite orders, each by more than any stated margin, and it's otherwise too close to tell if one is within that margin. Signs are counted likewise. A percentage is null where the mean size is within the margin. Agreement between methods doesn't show that they're right.", "quantities": [{"quantity": "1000 over the mean static permittivity", "methods_and_checks": ["DFT in VASP at 0 K, in small ordered cells, from structures that the learned potential PET-MAD proposed. Each functional has its own relaxations. A ferroelectric cell's permittivity is that of one frozen domain. So a dopant or strain that makes it more polar can lower it here, and yet raise it at room temperature, by bringing the Curie point nearer. No such permittivity has a check against measurements. Of the checks against measurements that bear on such cells, r²SCAN+rVV10 passed 1 and missed 3, as the members' records say. It missed the check of changes with doping and alloying. A doped cell is one arrangement in one shape of cell, either of which can decide the sign of a change."], "members": [{"member": "Sb", "note": "As the cell repeats, its added Al and Sb atoms form an endless network of sites under 4 Å apart.", "r²SCAN+rVV10": 113.0, "PBEsol": 107.0, "LDA": 112.0}, {"member": "Ta", "note": "As the cell repeats, its added Al and Ta atoms form an endless network of sites under 4 Å apart.", "r²SCAN+rVV10": 75.9, "PBEsol": 73.7, "LDA": 76.4}], "agreement": {"margin": 0.8, "all methods": {"on_each_member's_sign": {"agree": 2, "disagree": 0}, "on_each_pair's_order": {"agree": 1, "disagree": 0}}, "PBEsol against r²SCAN+rVV10": {"on_each_member's_sign": {"agree": 2, "disagree": 0}, "on_each_pair's_order": {"agree": 1, "disagree": 0}, "mean_difference": -4.1, "mean_absolute_difference_as_percent_of_the_mean_size": 4.3, "mean_absolute_difference_in_changes_between_members_as_percent_of_their_mean_size": 10.2}, "LDA against r²SCAN+rVV10": {"on_each_member's_sign": {"agree": 2, "disagree": 0}, "on_each_pair's_order": {"agree": 1, "disagree": 0}, "mean_difference": -0.25, "mean_absolute_difference_as_percent_of_the_mean_size": 0.8, "mean_absolute_difference_in_changes_between_members_as_percent_of_their_mean_size": 4.0}}}, {"quantity": "the permittivity between fields of ±1 MV/cm along the most polarisable axis", "methods_and_checks": ["DFT in VASP at 0 K, in small ordered cells, from structures that the learned potential PET-MAD proposed. Each functional has its own relaxations. Of the checks against measurements that bear on such cells, r²SCAN+rVV10 passed none and missed 1, as the members' records say. A doped cell is one arrangement in one shape of cell, either of which can decide the sign of a change."], "members": [{"member": "Sb", "note": "As the cell repeats, its added Al and Sb atoms form an endless network of sites under 4 Å apart.", "r²SCAN+rVV10": 9.23, "PBEsol": 9.79, "LDA": 9.22}, {"member": "Ta", "note": "As the cell repeats, its added Al and Ta atoms form an endless network of sites under 4 Å apart.", "r²SCAN+rVV10": 14.5, "PBEsol": 14.7, "LDA": 14.4}], "agreement": {"margin": 0.4, "all methods": {"on_each_member's_sign": {"agree": 2, "disagree": 0}, "on_each_pair's_order": {"agree": 1, "disagree": 0}}, "PBEsol against r²SCAN+rVV10": {"on_each_member's_sign": {"agree": 2, "disagree": 0}, "on_each_pair's_order": {"agree": 1, "disagree": 0}, "mean_difference": 0.38, "mean_absolute_difference_as_percent_of_the_mean_size": 3.2, "mean_absolute_difference_in_changes_between_members_as_percent_of_their_mean_size": 6.8}, "LDA against r²SCAN+rVV10": {"on_each_member's_sign": {"agree": 2, "disagree": 0}, "on_each_pair's_order": {"agree": 1, "disagree": 0}, "mean_difference": -0.055, "mean_absolute_difference_as_percent_of_the_mean_size": 0.5, "mean_absolute_difference_in_changes_between_members_as_percent_of_their_mean_size": 1.7}}}, {"quantity": "the gap, in eV", "methods_and_checks": ["DFT in VASP at 0 K, in small ordered cells, from structures that the learned potential PET-MAD proposed. Each functional has its own relaxations, but for the hybrids and any G₀W₀, which are on the r²SCAN+rVV10 structures. Of the checks against measurements that bear on such cells, HSE06 passed 1 and missed none, as the members' records say. A doped cell is one arrangement in one shape of cell, either of which can decide the sign of a change."], "members": [{"member": "Sb", "note": "As the cell repeats, its added Al and Sb atoms form an endless network of sites under 4 Å apart.", "r²SCAN+rVV10": 3.39, "PBEsol": 2.5, "LDA": 2.72, "HSE06": 4.57, "dielectric-dependent hybrid": 5.57}, {"member": "Ta", "note": "As the cell repeats, its added Al and Ta atoms form an endless network of sites under 4 Å apart.", "r²SCAN+rVV10": 4.46, "PBEsol": 3.9, "LDA": 3.9, "HSE06": 5.57, "dielectric-dependent hybrid": 6.28}], "agreement": {"margin": 0.02, "all methods": {"on_each_member's_sign": {"agree": 2, "disagree": 0}, "on_each_pair's_order": {"agree": 1, "disagree": 0}}, "PBEsol against r²SCAN+rVV10": {"on_each_member's_sign": {"agree": 2, "disagree": 0}, "on_each_pair's_order": {"agree": 1, "disagree": 0}, "mean_difference": -0.725, "mean_absolute_difference_as_percent_of_the_mean_size": 18.5, "mean_absolute_difference_in_changes_between_members_as_percent_of_their_mean_size": 30.8}, "LDA against r²SCAN+rVV10": {"on_each_member's_sign": {"agree": 2, "disagree": 0}, "on_each_pair's_order": {"agree": 1, "disagree": 0}, "mean_difference": -0.615, "mean_absolute_difference_as_percent_of_the_mean_size": 15.7, "mean_absolute_difference_in_changes_between_members_as_percent_of_their_mean_size": 10.3}, "HSE06 against r²SCAN+rVV10": {"on_each_member's_sign": {"agree": 2, "disagree": 0}, "on_each_pair's_order": {"agree": 1, "disagree": 0}, "mean_difference": 1.15, "mean_absolute_difference_as_percent_of_the_mean_size": 29.2, "mean_absolute_difference_in_changes_between_members_as_percent_of_their_mean_size": 6.5}, "dielectric-dependent hybrid against r²SCAN+rVV10": {"on_each_member's_sign": {"agree": 2, "disagree": 0}, "on_each_pair's_order": {"agree": 1, "disagree": 0}, "mean_difference": 2.0, "mean_absolute_difference_as_percent_of_the_mean_size": 51.0, "mean_absolute_difference_in_changes_between_members_as_percent_of_their_mean_size": 33.6}}}]}